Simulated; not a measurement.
{"formula": "BaIr2Zn3", "space_group": "Cmcm", "property": "optical response and colour of a metal", "method": {"name": "r²SCAN", "program": "dft", "known_error": "In our tests on 21 metals, its reflectance near 633 nm missed the measured one by 4 percentage points in the median, but by 19 to 28 in copper, TiN and AuAl₂, and in an earlier test by 38 in VN."}, "notes": ["The spectrum is that of independent particles, without local fields or spin–orbit coupling. The free electrons' damping isn't calculated, but taken as 0.1 eV. The transitions between bands are smeared by 0.1 eV, and their lifetimes, which would smooth peaks and dips, are left out.", "A reflectance is a flat surface's at normal incidence, and the colour is that of its mirror reflection in daylight. They and ε are means over polarisations. The film is free-standing and has that mean ε, and the sunlight is AM1.5G. The sphere is far smaller than the wavelength, and a value for a range is a mean over photon energy.", "The lowest plasmon is taken as the first energy at which ε₁ rises through zero with an ε₂ under 2, or under 5 if that zero is sharp. The strongest peak of energy loss can lie far higher. Over 8 eV ε₁ often grazes zero, so the plasmon can be many eV wide, and another zero could have counted. Its energy hasn't been tested against measurement."], "values": {"unscreened_plasma_energy_of_free_electrons_eV": 2.8, "least_unscreened_plasma_energy_over_polarisations_eV": 1.77, "polarisation_of_plasmon_and_onset": "along c", "lowest_plasmon_eV": 11.19, "interband_onset_eV": null, "reflectance_percent": {"450 nm": 46, "550 nm": 52, "633 nm": 55, "650 nm": 57}, "permittivity_at_633_nm": {"ε1": -3.6, "ε2": 14}, "interband_ε2": {"0.5 eV": 71, "0.75 eV": 56, "1 eV": 39, "1.25 eV": 22, "1.5 eV": 21, "2 eV": 14, "3 eV": 7.4, "5 eV": 7.1}, "plasmonic_quality_−ε1/ε2_at_633_nm": 0.25, "colour_CIELAB": {"L*": 77, "a*": 1, "b*": 6, "C*": 6}, "sunlight_absorbed_by_an_opaque_piece_percent": 42, "daylight_through_a_10_nm_film_percent": 34, "width_of_hyperbolic_range_eV": 0.0, "absorption_of_a_small_sphere_in_water_um2_per_um3": {"400 to 700 nm": 25, "700 to 1350 nm": 5.6}, "mean_interband_ε2_from_800_to_2500_nm": 40}, "structure": {"cell": {"a": 10.268, "b": 8.053, "c": 5.639}, "sites": [["Ba", "4c", 0, 0.159, 0.25], ["Ir", "8e", 0.2978, 0, 0], ["Zn", "4c", 0, 0.5598, 0.25], ["Zn", "8g", 0.2033, 0.7676, 0.25]], "relaxed_in": "r²SCAN", "starting_structure": "a calculated one from the Alexandria database"}, "ground_state": {"method": "r²SCAN", "program": "dft", "energy_above_hull_meV_per_atom": 8, "magnetic_order": "none"}, "notes_on_the_results": {"notes": ["The free electrons' plasma energy is 2.80 eV (1.8 along a, 3.1 along b and 3.3 along c). The plasmon is given for light polarised along c, where the crystal conducts best. That polarisation's ε₁ first rises through zero at 2.31 eV, but with an ε₂ of 7.4 that is too damped to count as a plasmon. The lowest zero that is sharp, or has little loss, is the plasmon at 11.19 eV.", "Up to 8 eV, the mean ε₂ of the transitions between bands has a local peak of 7.2 at 4.9 eV. For light polarised along c, the ε₂ of the transitions between bands is already over 1 at 0.3 eV, the lowest energy that is looked at, so no onset is given. A clear window, in which it stays under 1 just above the plasmon, is looked for only where the plasmon lies under 5 eV.", "At 633 nm, by axis, ε is 1.9 + 20i along a, −9.0 + 15i along b and −3.7 + 8.2i along c. Depending on the polarisation, it reflects 52% along a, 64% along b and 51% along c, a contrast of 13 points.", "The absorption of a small sphere of it in water has no strong, clear peak between 0.5 and 5 eV, but rises to 53 μm² per μm³ by 5 eV. The sphere's plasmon needs ε₁ near −3.5 and a small ε₂.", "From 0.3 eV, the lowest energy that is looked at, to 2.09 eV, ε₁ is negative for one polarisation and positive for another, and that is the widest of several such stretches. But to count as hyperbolic it has to be larger in size than ε₂ in both, and no such range is 0.05 eV wide. Within that stretch it comes nearest at 1.22 eV, where ε is 14 + 20i along a, −25 + 33i along b and −17 + 17i along c."]}, "run_times": {"this_property": ["r²SCAN single point with independent-particle optics (12 atoms, 288 k-points, 144-point k-mesh for the optics, 179 bands, k·p interpolation between the k-points): 2.5 min on 4 vCPUs (AMD EPYC)."]}}